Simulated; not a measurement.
{"formula": "La2PtGa3", "space_group": "Fmmm", "property": "orbital make-up of the electronic states", "method": {"name": "r²SCAN, with Löwdin's projections of the states", "program": "our DFT code", "known_error": "In our tests on 61 crystals, our DFT code and VASP agreed within 0.05 eV on a centre and 1 point on a share nine times in ten, but another choice of orbitals often changes a share by 10 to 60% of itself, and typically moves a centre by 0.1 eV, or by 0.3 for an early metal's d and 0.7 for a metal's p."}, "notes": ["Our DFT code projects the states on free atoms' orbitals, made orthogonal by Löwdin's method, and our own script averages over energy, so counts and shares are approximate.", "A shell's centre is the mean energy of the middle 80% of its filled states, over all its element's atoms, and its marks are the means around their 10% and 90% points. Its count includes its share of the bonds, so a formally empty shell has one too.", "Energies are from the Fermi level, and states are counted down to −12 eV, or −17 for La 5d, Ga 4s and Ga 4p. A shell may have gaps between its marks, so its centre is a mean and needn't be a level. Weight in a distant band can pull a mark far out, and the centre too.", "Densities of states are of both spins, and are converged to about 5%, except beside narrow peaks and in dips. Those at the Fermi level are averaged over about 0.1 eV, so beside a steep edge they take in its tail.", "The rest of the states lies in shells that aren't named, such as most elements' outer s, or in no orbital, as between the atoms. Most metals' empty p shells aren't projected on, so their neighbours' counts and shares take in part of that weight.", "The d shell of La is wide enough to take in part of the neighbours' states, so its weight in the filled states and at the Fermi level can be too high.", "The f shell of La is empty in the free atom, so its count is mixed in from other states, and its weight in the filled states and at the Fermi level depends much on the projection.", "These states are calculated without spin–orbit coupling, which would split Pt 5d."], "values": {"filled_shells": {"La 5d": {"electrons_per_atom": 2.0, "centre_eV": -2.23, "lower_mark_eV": -6.5, "upper_mark_eV": -0.2}, "La 4f": {"electrons_per_atom": 0.2, "centre_eV": -1.54, "lower_mark_eV": -4.4, "upper_mark_eV": -0.1}, "Pt 5d": {"electrons_per_atom": 8.9, "centre_eV": -3.26, "lower_mark_eV": -4.2, "upper_mark_eV": -2.2}, "Ga 4s": {"electrons_per_atom": 1.1, "centre_eV": -6.48, "lower_mark_eV": -8.3, "upper_mark_eV": -2.4}, "Ga 4p": {"electrons_per_atom": 2.2, "centre_eV": -2.24, "lower_mark_eV": -6.2, "upper_mark_eV": -0.3}}, "states_at_the_fermi_level_per_eV_per_atom": 0.83, "mean_states_per_eV_per_atom_in_ranges_from_the_fermi_level": {"−1.5 to 0 eV": 0.67, "−0.3 to 0 eV": 0.72, "0 to 0.3 eV": 0.76, "0 to 1.5 eV": 0.53}, "shares_at_the_fermi_level_percent": {"La 5d": 41, "Ga 4p": 40, "Pt 5d": 7, "La 4f": 5, "Ga 4s": 1, "the rest": 6}, "states_at_the_fermi_level_per_eV_per_atom_of_its_element": {"La 5d": 1.02, "La 4f": 0.12, "Pt 5d": 0.37, "Ga 4s": 0.024, "Ga 4p": 0.66}}, "structure": {"cell": {"a": 8.447, "b": 8.788, "c": 15.185}, "sites": [["La", "8f", 0.25, 0.25, 0.25], ["La", "8g", 0.2322, 0, 0], ["Pt", "8i", 0, 0, 0.1665], ["Ga", "8i", 0, 0, 0.3346], ["Ga", "16m", 0, 0.2446, 0.417]], "relaxed_in": "r²SCAN", "starting_structure": "a calculated one from the Alexandria database"}, "ground_state": {"method": "r²SCAN", "program": "our DFT code", "energy_above_hull_meV_per_atom": 44, "magnetic_order": "none"}, "notes_on_the_results": {"notes": ["Within 1.5 eV of the Fermi level the density of states, per eV and atom and averaged over about 0.1 eV, is highest (0.90) at −0.50 eV. It stays above half of that from −1.53 to +0.38 eV, which reaches beyond those 1.5 eV. Within 1.5 eV of the Fermi level it is lowest (0.29) at +1.15 eV."]}, "run_times": {"this_property": ["Our DFT code, r²SCAN single point with density of states (12 atoms, 7×7×7 k-mesh, 12×12×12 k-mesh for the density of states): 53 s on 16 vCPUs (AMD EPYC)."]}}